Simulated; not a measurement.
{"formula": "Au6InSb", "space_group": "P4/mmm", "property": "Bader charges", "method": {"name": "r²SCAN, with Bader's analysis of the density", "program": "our DFT code", "known_error": "In our tests on over 100 crystals, our DFT code's and VASP's mean charges of an element differed by 0.01 e in the median, and by about 0.3 e at most, in perchlorates, where our DFT code's match a calculation with all the electrons."}, "notes": ["A Bader charge is not an oxidation state: in a salt it's usually smaller, and in an alloy it also counts how the atoms share the space.", "Our own script averages the atoms' charges, and gives any maximum of the density on a bond between two like atoms of a non-metal or metalloid to those atoms.", "Electrons between the atoms, as in an electride, count as an atom's unless the density has a maximum there.", "The values leave out spin–orbit coupling."], "caution": "The crystal's structure or ground state is in some doubt; see the notes after the results.", "values": {"mean_charges_e": {"Au": -0.24, "In": 0.95, "Sb": 0.51}, "mean_basin_volumes_Å3": {"Au": 19.5, "In": 15.2, "Sb": 19.9}}, "structure": {"cell": {"a": 4.175, "c": 8.712}, "sites": [["Au", "1a", 0, 0, 0], ["Au", "1b", 0, 0, 0.5], ["Au", "4i", 0, 0.5, 0.24], ["In", "1c", 0.5, 0.5, 0], ["Sb", "1d", 0.5, 0.5, 0.5]], "relaxed_in": "r²SCAN", "starting_structure": "a calculated one from the Alexandria database"}, "ground_state": {"method": "r²SCAN", "program": "our DFT code", "energy_above_hull_meV_per_atom": 86, "magnetic_order": "none"}, "notes_on_the_results": {"notes": ["The remaining notes are on the crystal's structure and ground state.", "Another structure of this formula, one from Alexandria in space group I4/mmm, lies 27 meV per atom below the crystal."]}, "run_times": {"this_property": ["Our DFT code, r²SCAN single point with Bader charges (8 atoms, 576 k-points): 59 s on 4 vCPUs (Intel Xeon)."]}}